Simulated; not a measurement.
{"formula": "CaMnF6", "space_group": "Fm-3m", "property": "surface energy and band edges", "of": {"face": "(1 1 1)", "termination": "half a plane of Ca, with 3 F at 1.30 Å beneath it as cut"}, "method": {"name": "r²SCAN+U (U = 1.7 eV on Mn) on a slab, with HSE06 for the band edges that are marked so", "program": "dft", "known_error": "Magnets with a gap are untested, and on ten faces of other crystals ionisation energies were on average 0.8 eV too low in r²SCAN and 0.4 eV off in HSE06, and up to 1.7 and 1.1 too low. No slab in those tests had a U."}, "notes": ["The slab was started in the crystal's magnetic order, and no other was tried at the face.", "The band edges are the crystal's own, and leave out the face's states in the gap.", "The moments are sizes, for each element's outermost atoms, however deep those lie. Each is within a sphere whose radius is about 0.4 of its atom's shortest bond, so a change in that bond at the face changes the value by that alone.", "The cut leaves half of one plane on each side, and a face that ends in a whole plane can have very different values.", "The cut breaks 10.6 Ca–F (2.24 Å) bonds per nm², for the two new faces together.", "With a U, the d or f electrons at a face may have several states, and no other was sought.", "The slab is bare and stoichiometric. A learned potential (PET-OMat) chose its cut and starting positions, from which r²SCAN+U relaxed it, with its middle held. A reconstruction may have been missed.", "The remaining notes are on the crystal's structure and ground state.", "In our tests on five chlorides and bromides, the gap in r²SCAN with a U was up to 1.5 eV too narrow. We have tested no fluoride, whose gap may be several eV too narrow.", "r²SCAN+U can choose the wrong magnetic order, or give one to a crystal that really has none."], "caution": "Some of these results are doubtful; see the notes after them.", "structure": {"cell": {"a": 8.097}, "sites": [["Ca", "4a", 0, 0, 0], ["Mn", "4b", 0.5, 0.5, 0.5], ["F", "24e", 0.277, 0, 0]], "relaxed_in": "r²SCAN+U (U = 1.7 eV on Mn)", "starting_structure": "a calculated one from the Alexandria database", "slab": {"atoms": 80, "thickness_A": 23.4, "surface_cell": {"a": 5.73, "b": 9.92, "gamma": 90.0}}}, "values": {"surface_energy_J_per_m2": 0.4, "ionisation_energy_eV": 9.28, "electron_affinity_eV": 5.42, "ionisation_energy_hse06_eV": 10.54, "electron_affinity_hse06_eV": 5.04, "gap_at_face_eV": 3.6, "empty_surface_states_below_conduction_bottom_eV": 0.25, "tensile_surface_stress_averaged_over_directions_N_per_m": 0.5, "outer_atoms_move_out_from_slab_middle_A": {"Ca": -1.94}, "moment_within_spheres_of_topmost_atoms_μB": {"Mn": 2.42}, "their_moment_within_spheres_in_the_crystal_μB": {"Mn": 2.48}}, "ground_state": {"method": "r²SCAN+U", "program": "dft", "energy_above_hull_meV_per_atom": 12, "magnetic_order": "antiferromagnetic"}, "notes_on_the_results": {"notes": ["Relaxing moves F atoms by up to 2.2 Å, so the values are of a face that has rearranged, and may no longer end as it was cut.", "The surface energy isn't converged with thickness, or else the two slabs' spins or orbitals are in different states: a thinner slab gives 0.46 J/m².", "The gap at the face isn't converged with thickness: a thinner slab's is at most 3.05 eV.", "The remaining notes are on the crystal's structure and ground state.", "The crystal lies 12 meV per atom above another structure of this formula, one from the Materials Project in space group R-3."]}, "run_times": {"this_property": ["The learned potential PET-OMat, first guess at the structure, which DFT may not use (16 atoms): 14 s on 4 vCPUs (AMD EPYC).", "The learned potential PET-OMat, screening and relaxations of candidate slabs, 3 runs (at most 96 atoms): from 3.9 min (1 face) to 5.7 min (7 faces) on 16 vCPUs, summing to 15 min.", "r²SCAN+U relaxation in a fixed cell, 6 runs (spin-polarised, cell with vacuum): from 12 s (32 atoms, 9 k-points, 4 steps) to 5.0 min (128 atoms, 4 k-points, 13 steps) on 16 vCPUs (AMD EPYC), summing to 9.9 min.", "r²SCAN+U single point, 8 runs (spin-polarised, cell with vacuum): from 12 s (32 atoms, 16 k-points) to 2.0 min (128 atoms, 6 k-points) on 16 vCPUs (AMD EPYC), summing to 6.7 min.", "r²SCAN+U single point, 4 runs (spin-polarised): from 6 s (16 atoms, 48 k-points) to 24 s (32 atoms, 9 k-points, cell with vacuum) on 4 vCPUs (AMD EPYC), summing to 50 s.", "r²SCAN+U single point with band energies, 3 runs (spin-polarised, cell with vacuum): from 80 s (48 atoms, 16 k-points, bands at 17 k-points) to 5.1 min (128 atoms, 6 k-points, bands at 14 k-points) on 16 vCPUs, summing to 8.8 min.", "r²SCAN+U single point with band energies (16 atoms, 32 k-points, bands at 1 k-point, spin-polarised): 5 s on 4 vCPUs (AMD EPYC).", "HSE06 single point with band energies (16 atoms, 32 k-points, bands at 2 k-points, spin-polarised): 48 s on 16 vCPUs (Intel Xeon).", "HSE06 single point, 3 runs (spin-polarised, cell with vacuum): from 1.7 min (32 atoms, 9 k-points) to 3.8 min (80 atoms, 4 k-points) on 16 vCPUs, summing to 7.4 min.", "Together these used 13 vCPU-hours.", "These runs were for 3 cuts of its faces together."]}}